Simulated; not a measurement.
{"material": "A free film of tetragonal (P4₂/nmc) ZrO2 with (112) faces, 8 layers of cations thick, at its crystal's own lattice, with 3 × (HCl taken up) on each face of the cell", "series": ["A free film of tetragonal (P4₂/nmc) ZrO2 with (112) faces, 8 layers of cations thick, at its crystal's own lattice, with both faces ended alike. What changes is the ending.", "A free film of a compound in the phase tetragonal (P4₂/nmc) with (112) faces, 8 layers of cations thick, at its crystal's own lattice, with 3 × (HCl taken up) on each face of the cell. What changes is the compound.", "A free film of ZrO2 with faces that come from the fluorite cube's {110}, 8 layers of cations thick, at its crystal's own lattice, with 3 × (HCl taken up) on each face of the cell. What changes is the phase and its face.", "A free film of tetragonal (P4₂/nmc) ZrO2 with (112) faces, 8 layers of cations thick, at its crystal's own lattice, with n × (HCl taken up) on each face of the cell. What changes is the number n."], "method": "Plane-wave PAW DFT in VASP 6.6.1, with static nuclei and a 600 eV cutoff, on a neutral periodic film of Zr16O32Cl6H6 with 14 Å of vacuum and a dipole correction. It was cut from the crystal's r²SCAN+rVV10 structure (indexed on a cell of 3.595, 3.595 and 5.204 Å at 90.0°, 90.0° and 90.0°), with a face of 5.084 × 7.275 Å at 90.0°. Energies are on a 2×1 k-mesh that is shifted off Γ. Levels are on a 2×2 one with Γ, which can miss a band's edge, and so are HSE06's energies, as differences from r²SCAN+rVV10's. One-shot HSE06 is HSE06's energy and levels on r²SCAN+rVV10's orbitals, without self-consistency. There is no vibrational energy, substrate or electrode. The learned potential PET-MAD, with an electrostatic term of ours, relaxed 840 arrangements of a face on 2 cuts of the crystal, with the inside held, and then 58 whole films. It also relaxed 10 starts made from the forms that like films take at another thickness or strain, in a smaller cell or in a like compound. With steps from PET-MAD, r²SCAN+rVV10 relaxed 4 structures, and this is the lowest that keeps the phase. The others ended +0.05, +0.08 and -0.20 eV from it. No larger cell was searched, and no other phase unless this film or a like one fell into it. Every atom was free, with no symmetry. The other functionals' values are single points on that structure and on its crystal's. By our own marks, a film keeps its phase if at most a twentieth of its middle layers' bonds break, as few are new, and as vectors they lie within 0.3 Å of the crystal's on average, and keep 40% of the differences between their lengths. A bond that moves by over 1.2 Å counts as broken.", "known_errors": ["We have no measured energy for this sort of ending.", "The crystals' ionisation energies in HSE06, one-shot or self-consistent, against 9 from photoemission on oxides and GaN: 7% off on average (our mark is 10%), and 3 are too large in size; the changes between them are 71% off (mark 50%), and 24 of 27 go the right way. This missed our marks.", "A search with twice the effort, from another seed, found a lower form, by over 0.02 J/m², in 3 of 34 films with an ending or moved ions that keep their phase. The largest gain was 0.09 J/m², or 8% of their mean surface energy.", "The records give the forms so found, but a film with no such start may have missed as much.", "With hydrogen on the faces, the levels depend on which of several nearly tied arrangements is lowest. In 33 of our first 94 watered films with several forms, those within 0.1 eV of each other differed by over 0.5 eV in the vacuum's step, and by up to 1.9 eV, or 30% of an ionisation energy.", "In PBEsol, Quantum ESPRESSO's energies for each area differ from VASP's by 1.1% on average, in 82 of our bare films.", "On average over the 319 of our bare ZrO2 films that had both, one-shot HSE06 differs from self-consistent HSE06 by 0.2% in the energy for each area, +0.05 eV (+0.6%) in the ionisation energy and +0.12 eV (+2.4%) in the gap."], "doubts": ["Some of these results are doubtful; see the notes after them."], "thickness_at_the_crystal's_density_nm": 1.45, "r²SCAN+rVV10_phase": "Of the 96 bonds that its middle has as cut, it has broken 2, and it has made 0 new. As vectors they lie 0.18 Å from the crystal's, and have 118% of the differences between their lengths. The coordination there is 6.3. So it keeps its phase. It is only metastable, as another film that was found lies 0.20 eV a cell (13 meV per cation) lower in r²SCAN+rVV10, at the same lattice. Of the 96 bonds that that one's middle has as cut, it has broken 12, and it has made 0 new. As vectors they lie 0.46 Å from the crystal's, and have 130% of the differences between their lengths. The coordination there is 6.6. So it has left its phase, as it was cut. Of the compound's crystals that we calculated, each turned and strained to fit, the nearest to its middle is polar orthorhombic (Pca2₁), with the atoms a root-mean-square 0.11 Å off, and the next is non-polar orthorhombic (Pbcn), at 0.34 Å.", "energies": {"about": "The film's energy over that of its crystal and the gases, for the area of its two faces, so it's their mean. The cell takes up 6 HCl, as free molecules at 0 K.", "surface_energy_J_per_m2": {"r²SCAN+rVV10": -0.406, "r²SCAN": -0.393, "PBEsol": -0.434, "LDA": -0.669, "one-shot HSE06": -0.315}, "the_compound's_usual_phase": "monoclinic (P2₁/c)", "the_film's_energy_over_that_phase's_crystal_and_the_gases_meV_per_cation": {"r²SCAN+rVV10": -56.2, "r²SCAN": -33.5, "PBEsol": -46.6, "LDA": -138.4, "one-shot HSE06": 5.7}, "its_own_crystal's_part_of_that_meV_per_cation": {"r²SCAN+rVV10": 60.9, "r²SCAN": 79.8, "PBEsol": 78.7, "LDA": 54.7, "one-shot HSE06": 96.6}, "coverage": "8.11 × (HCl taken up) per nm²", "energy_of_the_change_from_the_bare_film_eV": {"for": "each (HCl taken up)", "r²SCAN+rVV10": -1.781, "r²SCAN": -1.576, "PBEsol": -1.538, "LDA": -1.928, "one-shot HSE06": -1.422, "methods_agree_on_the_sign": "yes"}}, "r²SCAN+rVV10_stress": {"about": "The film's stress beyond its crystal's, as the mean of its two faces. It's positive where a face would shrink, and x is along the cell's first axis.", "surface_stress_N_per_m": {"xx": -2.27, "yy": -0.25, "xy": -0.38}}, "levels_eV": {"the_top's_vacuum_over_the_bottom's": {"r²SCAN+rVV10": 0.0, "r²SCAN": 0.0, "PBEsol": 0.0, "LDA": 0.0}, "about_the_edges": "Against the vacuum beside each face. The film's own edges are its last filled and first empty levels, wherever in the film they lie. The crystal's edges are those of the bulk, placed by the mean potential at the middle layers' cations, so they leave out surface states and confinement.", "the_film's_own_edges": {"r²SCAN+rVV10": {"top": {"ionisation_energy": 8.2, "electron_affinity": 4.1}, "bottom": {"ionisation_energy": 8.19, "electron_affinity": 4.1}, "gap": 4.1}, "one-shot HSE06": {"top": {"ionisation_energy": 8.84, "electron_affinity": 3.65}, "bottom": {"ionisation_energy": 8.84, "electron_affinity": 3.64}, "gap": 5.19}}, "the_crystal's_edges": {"r²SCAN+rVV10": {"top": {"ionisation_energy": 8.79, "electron_affinity": 4.21}, "bottom": {"ionisation_energy": 8.79, "electron_affinity": 4.2}, "gap": 4.58}, "one-shot HSE06": {"top": {"ionisation_energy": 9.51, "electron_affinity": 3.71}, "bottom": {"ionisation_energy": 9.51, "electron_affinity": 3.71}, "gap": 5.8}}, "change_in_the_crystal's_ionisation_energy_from_the_bare_film_as_the_faces'_mean": {"r²SCAN+rVV10": 1.7, "one-shot HSE06": 1.69, "methods_agree_on_the_sign": "yes"}}, "r²SCAN+rVV10_structure": {"about": "Coordinations are Hoppe's effective ones, with their weighted bond lengths. An anion's charge is Bader's, with its hydrogens'. A face's anions are those down to 1.2 Å under its outer layer of cations.", "space_group_within_0.05_A": "P-1", "its_cut_leaves_two_like_faces": true, "the_crystal": {"coordination": 6.7, "bond_A": 2.156, "bader_charge_e": 2.69, "anions": ["8 O on 4 cations at 2.23 Å, -1.34 e"]}, "layers_of_cations_from_the_top": {"coordination": [6.3, 6.5, 6.1, 6.4, 6.4, 6.1, 6.5, 6.3], "bond_A": [2.217, 2.165, 2.127, 2.149, 2.149, 2.127, 2.164, 2.217], "bader_charge_e": [2.64, 2.67, 2.68, 2.68, 2.68, 2.68, 2.67, 2.64]}, "spacings_between_them_A": [1.832, 1.876, 1.805, 1.857, 1.805, 1.877, 1.831], "their_changes_from_the_crystal's_percent": [0.7, 3.2, -0.7, 2.1, -0.7, 3.2, 0.7], "each_face's_anions_and_any_foreign_ones_inside": {"top": ["2 Cl on 1 cation at 2.52 Å, -0.66 e", "1 Cl on 2 cations at 2.65 Å, -0.69 e", "2 O on 3 cations at 2.08 Å, -1.29 e", "1 OH on 3 cations at 2.28 Å, -0.70 e", "1 OH2 on 1 cation at 2.23 Å, -0.01 e"], "bottom": ["2 Cl on 1 cation at 2.52 Å, -0.66 e", "1 Cl on 2 cations at 2.65 Å, -0.70 e", "2 O on 3 cations at 2.08 Å, -1.29 e", "1 OH on 3 cations at 2.28 Å, -0.70 e", "1 OH2 on 1 cation at 2.23 Å, -0.01 e"]}, "cell_A": [[5.084, 0.0, 0.0], [0.0, 7.275, 0.0], [0.0, 0.0, 31.7]], "fractional_positions": {"Cl": "0.0882 0.3331 0.7798; 0.6992 0.7454 0.7687; 0.5898 0.1980 0.7245; 0.9084 0.6864 0.2753; 0.8009 0.1386 0.2313; 0.4100 0.5500 0.2202", "H": "0.1603 0.0444 0.7722; 0.3731 0.8843 0.7672; 0.4027 0.6157 0.7345; 0.0970 0.2676 0.2654; 0.1271 0.9999 0.2327; 0.3390 0.8391 0.2277", "O": "0.1897 0.9205 0.7610; 0.2777 0.6038 0.7108; 0.8060 0.5660 0.6879; 0.1112 0.0786 0.6849; 0.6633 0.8710 0.6638; 0.2370 0.3714 0.6477; 0.1918 0.7903 0.6406; 0.7217 0.3044 0.6372; 0.7253 0.6175 0.5935; 0.2135 0.0981 0.5918; 0.7114 0.0328 0.5840; 0.2228 0.5562 0.5781; 0.7419 0.3461 0.5365; 0.2524 0.8465 0.5338; 0.2494 0.2946 0.5230; 0.7524 0.7908 0.5220; 0.7460 0.0930 0.4779; 0.2488 0.5888 0.4770; 0.2459 0.0374 0.4661; 0.7563 0.5370 0.4636; 0.2765 0.3278 0.4218; 0.7862 0.8498 0.4161; 0.2847 0.7855 0.4082; 0.7742 0.2660 0.4065; 0.7775 0.5791 0.3626; 0.3078 0.0930 0.3594; 0.2623 0.5121 0.3523; 0.8359 0.0122 0.3363; 0.3877 0.8046 0.3150; 0.6940 0.3172 0.3121; 0.2222 0.2793 0.2892; 0.3105 0.9633 0.2389", "Zr": "0.0241 0.3462 0.7032; 0.9817 0.8227 0.7031; 0.5003 0.5905 0.6463; 0.4519 0.0917 0.6445; 0.9812 0.3319 0.5887; 0.9988 0.8268 0.5838; 0.4886 0.5696 0.5293; 0.4994 0.0730 0.5293; 0.9995 0.8107 0.4708; 0.0107 0.3139 0.4706; 0.5004 0.0569 0.4163; 0.5184 0.5524 0.4113; 0.0477 0.7915 0.3554; 0.9996 0.2926 0.3537; 0.5181 0.0604 0.2968; 0.4756 0.5367 0.2968"}}, "notes_on_the_results": {"doubts": ["The bare film that its change counts from is only metastable, 0.11 J/m² over one that has left the phase, in r²SCAN+rVV10.", "No barrier towards the lower film was calculated, so this one may only rest on a shoulder on the way there."]}, "run_times": ["a crystal's r²SCAN+rVV10 relaxation in VASP, with steps from PET-MAD, 10 runs (12 to 24 atoms): 274 to 1,537 s each on 16 vCPUs (AMD EPYC, Intel Xeon).", "a search of the faces with the learned potential PET-MAD, 6 runs (48 to 60 atoms): 252 to 606 s each on 16 vCPUs (AMD EPYC, Intel Xeon).", "a film's r²SCAN+rVV10 relaxation in VASP, with steps from PET-MAD, 8 runs (48 to 60 atoms): 267 to 815 s each on 16 vCPUs (AMD EPYC, Intel Xeon).", "relaxations with the learned potential PET-MAD, 7 runs (48 to 60 atoms): 45 to 134 s each on 8 vCPUs (AMD EPYC, Intel Xeon).", "a film's single points in VASP, in r²SCAN+rVV10, r²SCAN, PBEsol and the LDA, with Bader's charges by critic2, 2 runs (48 to 60 atoms): 713 to 1,593 s each on 16 vCPUs (AMD EPYC, Intel Xeon).", "a film's one-shot HSE06 single point in VASP, after one in r²SCAN+rVV10, 2 runs (48 to 60 atoms): 776 to 1,785 s each on 16 vCPUs (AMD EPYC, Intel Xeon).", "a crystal's single points in VASP, in r²SCAN+rVV10, r²SCAN, PBEsol and the LDA, with Bader's charges by critic2 (12 atoms): 152 s on 8 vCPUs (Intel Xeon).", "a crystal's one-shot HSE06 single point in VASP, after one in r²SCAN+rVV10, 3 runs (12 atoms): 183 to 213 s each on 8 vCPUs (AMD EPYC).", "a crystal's single points in VASP, in r²SCAN+rVV10, r²SCAN, PBEsol and the LDA, with Bader's charges by critic2, 2 runs (12 atoms): 155 to 179 s each on 16 vCPUs (AMD EPYC).", "a film's HSE06 single point in VASP, after one in r²SCAN+rVV10 (48 atoms): 4,125 s on 32 vCPUs (Intel Xeon).", "a crystal's HSE06 single point in VASP, after one in r²SCAN+rVV10 (12 atoms): 835 s on 32 vCPUs (AMD EPYC).", "a crystal's r²SCAN+rVV10 relaxation in VASP, with steps from PET-MAD, 2 runs (12 atoms): 330 to 446 s each on 8 vCPUs (Intel Xeon).", "a molecule's r²SCAN+rVV10 relaxation in VASP, and its single points in the other functionals (2 atoms): 239 s on 16 vCPUs (AMD EPYC)."]}